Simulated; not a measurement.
{"material": "Au₂Pb on GaN(0001)", "family": "contacts to nitride semiconductors", "design": {"semiconductor": "GaN", "face": "(0001)", "contact": "Au2Pb"}, "name": "Au₂Pb on GaN(0001)", "semiconductor": "GaN", "semiconductor_face": "(0001)", "contact": "Au2Pb", "contact_structure": "relaxed from COD 1510457", "contact_space_group": "Fd-3m", "spin": "none, so any magnetic order is left out", "terminating_element": null, "segregated_element": null, "method": "Periodic cells of alternating semiconductor and contact, each with two interfaces and its own orientation of the contact, which takes the strain. The learned potential PET-MAD chose each cell's endings and arrangement. Our DFT code then relaxed all but the semiconductor's middle in r²SCAN (PAW, 480 eV). A barrier joins r²SCAN's Fermi level to the bulk's HSE06 band edges through the electrostatic potential in that middle, with spin–orbit coupling in the valence edge. It is the named face's, and the interface energy is the mean of that face's and the opposite one's. The interface energy is against the bulk semiconductor and the strained contact, whose strain energy is the learned potential's, at the chemical potentials given, which are in the middle of any range that is left free, and against the pure element for any added atoms. That with no reservoir has each cell at the potentials that favour it least, of those that the two crystals allow. A relaxation has settled once its forces are under 0.12 eV/Å and the next step promises under 0.03 eV, or once they are under 0.35 eV/Å and two steps have gained under 0.03 eV.", "check_against_measurements": {"summary": "This method failed its comparison with measurements on such contacts. Against published electron barriers of 13 contacts on GaN and AlN, it was 1.16 eV off (root mean square), though studies of n-type and p-type layers differ by more than that among themselves. Within one study, the difference between two contacts was 1.00 eV off, which is worse than the 0.42 eV of predicting none. AlGaN₂, BN, most compounds and interface energies are unchecked. That comparison came before the search was made to favour stoichiometric faces, and a rerun of most of its cases was still worse than predicting none. The calculated gaps of GaN and AlN are 3.15 and 5.61 eV, against a measured 3.43 (Liu et al., MRS Proceedings) and 6.02 (Physical Review B 82, 075208, 2010). So these values are this method's, and aren't known to be a real contact's.", "properties": {}}, "notes": ["with one cell, the barrier is that of the arrangement found, and another search could give a different one", "on this polar face the barrier is rough, as the potential's slope in the semiconductor's middle is followed in a straight line to the face", "every interface is clean and at 0 K; the search lets the outer 3 to 4 Å of each crystal mix, which for a reactive metal can take up most or all of the contact, as that may be only 11 Å thick", "the search is short and can miss the lowest arrangement, and the barriers have no image lowering or band bending", "the k-mesh is shifted to leave out the zone's centre, so states at a band's very edge aren't sampled; a negative barrier means that the Fermi level lies in the band, and its size is rough", "VASP supplied the band edges' small steps from the k-mesh to the true extrema, and the spin–orbit shift", "in choosing the cells, any more or less N than a stoichiometric face has was priced at whichever end of the semiconductor's range of chemical potentials favours it least", "the search could add or remove outer atoms, so the element that meets the contact needn't be the one that usually ends this face"], "electron_barrier_eV": 0.75, "hole_barrier_eV": 2.4, "hse06_band_gap_eV": 3.15, "interface_energy_J_per_m2": 1.15, "interface_energy_with_no_reservoir_J_per_m2": 1.15, "values_are": "means over the cells", "cells_without_a_result": 0, "barrier_standard_error_eV": 0.27, "barrier_standard_error_is": "from the 0.27 eV by which such a contact's cells usually scatter", "chemical_potentials_against_the_elements_eV": {"Ga": -0.65, "N": -0.65, "Au": -0.04, "Pb": -0.09}, "cells": [{"contact_face": "(111)", "contact_strains_percent": [-2.9, -2.9], "area_angstrom2": 26.4, "formula": "Au12Ga27N27Pb6", "electron_barrier_eV": 0.75, "hole_barrier_eV": 2.4, "interface_energy_J_per_m2": 1.15, "rough_electron_barrier_at_the_opposite_face_eV": 1.82, "k_mesh": [6, 6, 1], "largest_force_eV_per_angstrom": 0.068, "relaxation_settled": true, "thickest_mixed_layer_angstrom": 0.0, "contact_atoms": 18, "contact_atoms_over_3.6_angstrom_from_the_semiconductors": 12, "structure_from_the_learned_potential": {"lattice_angstrom": [[0.0, 5.523, 0.0], [-4.783, -2.761, 0.0], [-2.015, -0.146, 38.344]], "species": ["Au", "Au", "Au", "Pb", "Pb", "Au", "N", "N", "N", "Ga", "Ga", "Ga", "N", "N", "N", "Ga", "Ga", "Ga", "N", "N", "N", "Ga", "Ga", "Ga", "N", "N", "N", "Ga", "Ga", "Ga", "N", "N", "N", "Ga", "Ga", "Ga", "N", "N", "N", "Ga", "Ga", "Ga", "N", "N", "N", "Ga", "Ga", "Ga", "N", "N", "N", "Ga", "Ga", "Ga", "N", "N", "N", "Ga", "Ga", "Ga", "Au", "Au", "Au", "Pb", "Au", "Pb", "Au", "Au", "Au", "Pb", "Au", "Pb"], "cartesian_positions_angstrom": [[-2.277, 0.194, -15.998], [-4.735, 1.542, -15.42], [-4.706, -1.239, -15.321], [-1.648, 2.789, -12.988], [-3.121, 0.027, -12.946], [-4.757, 2.732, -12.908], [-4.78, -2.762, -10.709], [-1.589, 2.762, -10.652], [-3.189, 0.001, -10.62], [-0.001, 1.832, -10.057], [-3.19, 1.849, -10.05], [-1.582, 4.604, -10.051], [-3.19, 1.846, -8.092], [-1.586, 4.604, -8.092], [-0.0, 1.835, -8.094], [-3.187, 0.0, -7.47], [-1.591, 2.762, -7.464], [-4.78, -2.76, -7.453], [-3.187, 0.0, -5.51], [0.001, 0.0, -5.5], [-1.593, 2.761, -5.507], [0.002, 1.843, -4.871], [-1.594, -0.921, -4.871], [-3.186, 1.84, -4.872], [0.0, 1.841, -2.917], [-1.594, -0.92, -2.917], [-3.188, 1.841, -2.917], [-3.188, 0.0, -2.277], [0.0, 0.0, -2.277], [-1.594, 2.761, -2.277], [-3.188, 0.0, -0.32], [0.0, 0.0, -0.32], [-1.594, 2.761, -0.32], [0.0, 1.841, 0.32], [-1.594, -0.92, 0.32], [-3.188, 1.841, 0.32], [0.0, 1.841, 2.277], [-1.594, -0.92, 2.277], [-3.188, 1.841, 2.277], [-3.188, 0.0, 2.917], [0.0, 0.0, 2.917], [-1.594, 2.761, 2.917], [-3.19, 0.0, 4.882], [-0.002, -0.001, 4.881], [-1.595, 2.76, 4.875], [-0.005, 1.842, 5.502], [-1.595, -0.925, 5.502], [-3.186, 1.844, 5.502], [-3.184, 1.845, 7.47], [-0.011, 1.843, 7.47], [-1.596, 4.593, 7.47], [-3.191, -0.0, 8.065], [-0.003, -0.001, 8.072], [-1.597, 2.762, 8.112], [-3.194, -0.0, 10.015], [-0.005, -0.003, 10.031], [-1.598, 2.759, 10.13], [-3.211, 1.822, 10.698], [-1.608, -0.895, 10.706], [-4.761, -0.93, 10.696], [-3.818, 1.452, 13.152], [-4.091, -1.321, 13.136], [-1.557, -0.175, 13.135], [-1.549, 2.754, 14.794], [-4.877, 2.762, 15.656], [-3.142, 0.0, 16.191], [-0.446, 1.412, 18.191], [-2.841, 2.736, 17.665], [-0.516, 4.185, 18.207], [-2.902, 0.03, 19.646], [-1.662, 2.764, 20.458], [-4.558, 2.803, 21.136]]}, "structure_relaxed_in_r2scan": {"lattice_angstrom": [[0.0, 5.523, 0.0], [-4.783, -2.761, 0.0], [-2.023, -0.096, 38.24]], "species": ["Au", "Au", "Au", "Pb", "Pb", "Au", "N", "N", "N", "Ga", "Ga", "Ga", "N", "N", "N", "Ga", "Ga", "Ga", "N", "N", "N", "Ga", "Ga", "Ga", "N", "N", "N", "Ga", "Ga", "Ga", "N", "N", "N", "Ga", "Ga", "Ga", "N", "N", "N", "Ga", "Ga", "Ga", "N", "N", "N", "Ga", "Ga", "Ga", "N", "N", "N", "Ga", "Ga", "Ga", "N", "N", "N", "Ga", "Ga", "Ga", "Au", "Au", "Au", "Pb", "Au", "Pb", "Au", "Au", "Au", "Pb", "Au", "Pb"], "cartesian_positions_angstrom": [[-2.27, 0.156, -16.004], [-4.75, 1.475, -15.365], [-4.687, -1.299, -15.265], [-1.669, 2.796, -13.002], [-3.078, 0.054, -12.946], [-4.753, 2.766, -12.876], [-4.783, -2.759, -10.699], [-1.591, 2.768, -10.668], [-3.192, 0.006, -10.63], [-0.005, 1.84, -10.064], [-3.19, 1.854, -10.055], [-1.586, 4.604, -10.054], [-3.192, 1.849, -8.092], [-1.589, 4.606, -8.092], [-0.003, 1.838, -8.096], [-3.19, 0.002, -7.472], [-1.593, 2.764, -7.465], [-4.783, -2.757, -7.455], [-3.189, 0.002, -5.51], [-0.0, 0.001, -5.501], [-1.594, 2.762, -5.506], [0.001, 1.843, -4.874], [-1.596, -0.919, -4.874], [-3.188, 1.841, -4.874], [0.0, 1.841, -2.917], [-1.594, -0.92, -2.917], [-3.188, 1.841, -2.917], [-3.188, 0.0, -2.277], [0.0, 0.0, -2.277], [-1.594, 2.761, -2.277], [-3.188, 0.0, -0.32], [0.0, 0.0, -0.32], [-1.594, 2.761, -0.32], [0.0, 1.841, 0.32], [-1.594, -0.92, 0.32], [-3.188, 1.841, 0.32], [0.0, 1.841, 2.277], [-1.594, -0.92, 2.277], [-3.188, 1.841, 2.277], [-3.188, 0.0, 2.917], [0.0, 0.0, 2.917], [-1.594, 2.761, 2.917], [-3.189, 0.004, 4.88], [-0.001, 0.004, 4.881], [-1.594, 2.765, 4.873], [-0.004, 1.848, 5.505], [-1.595, -0.921, 5.506], [-3.184, 1.848, 5.506], [-3.18, 1.853, 7.468], [-0.01, 1.855, 7.467], [-1.595, 4.6, 7.469], [-3.19, 0.008, 8.082], [-0.0, 0.01, 8.079], [-1.594, 2.769, 8.127], [-3.188, 0.01, 10.029], [0.002, 0.012, 10.024], [-1.591, 2.77, 10.134], [-3.207, 1.84, 10.711], [-1.592, -0.886, 10.714], [-4.758, -0.923, 10.72], [-3.778, 1.423, 13.137], [-4.107, -1.338, 13.136], [-1.535, -0.24, 13.146], [-1.559, 2.696, 14.762], [-4.92, 2.707, 15.705], [-3.166, -0.016, 16.103], [-0.379, 1.442, 18.167], [-2.836, 2.673, 17.651], [-0.552, 4.208, 18.287], [-2.903, 0.029, 19.583], [-1.72, 2.739, 20.426], [-4.564, 2.812, 21.122]]}}], "run_times": ["structure search with the learned potential PET-MAD (72 atoms): 407 s on 16 vCPUs (AMD EPYC).", "r²SCAN relaxation in our DFT code (72 atoms): 170 s on 16 vCPUs (AMD EPYC).", "r²SCAN single point in our DFT code (72 atoms): 230 s on 16 vCPUs (AMD EPYC)."]}